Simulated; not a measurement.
{"formula": "Pt3ZnB", "space_group": "R-3m", "property": "orbital make-up of the electronic states", "method": {"name": "r²SCAN, with Löwdin's projections of the states", "program": "our DFT code", "known_error": "In our tests on 61 crystals, our DFT code and VASP agreed within 0.05 eV on a centre and 1 point on a share nine times in ten, but another choice of orbitals often changes a share by 10 to 60% of itself, and typically moves a centre by 0.1 eV, or by 0.3 for an early metal's d and 0.7 for a metal's p."}, "notes": ["Our DFT code projects the states on free atoms' orbitals, made orthogonal by Löwdin's method, and our own script averages over energy, so counts and shares are approximate.", "A shell's centre is the mean energy of the middle 80% of its filled states, over all its element's atoms, and its marks are the means around their 10% and 90% points. Its count includes its share of the bonds, so a formally empty shell has one too.", "In our tests against measurement (in arXiv:1505.05245 and arXiv:2007.11150), r²SCAN put the d states of Zn and Cd 1.6 to 3.2 eV too high.", "Energies are from the Fermi level, and states are counted down to −12 eV, or −17 for Zn 3d and B 2p. A shell may have gaps between its marks, so its centre is a mean and needn't be a level. Weight in a distant band can pull a mark far out, and the centre too.", "Densities of states are of both spins, and are converged to about 5%, except beside narrow peaks and in dips. Those at the Fermi level are averaged over about 0.1 eV, so beside a steep edge they take in its tail.", "The rest of the states lies in shells that aren't named, such as most elements' outer s, or in no orbital, as between the atoms. Most metals' empty p shells aren't projected on, so their neighbours' counts and shares take in part of that weight.", "These states are calculated without spin–orbit coupling, which would split Pt 5d."], "values": {"filled_shells": {"Pt 5d": {"electrons_per_atom": 9.0, "centre_eV": -3.97, "lower_mark_eV": -6.9, "upper_mark_eV": -1.6}, "Zn 3d": {"electrons_per_atom": 10.0, "centre_eV": -7.48, "lower_mark_eV": -7.8, "upper_mark_eV": -6.6}, "B 2p": {"electrons_per_atom": 2.5, "centre_eV": -5.77, "lower_mark_eV": -8.3, "upper_mark_eV": -2.0}}, "states_at_the_fermi_level_per_eV_per_atom": 0.17, "mean_states_per_eV_per_atom_in_ranges_from_the_fermi_level": {"−1.5 to 0 eV": 0.39, "−0.3 to 0 eV": 0.15, "0 to 0.3 eV": 0.2, "0 to 1.5 eV": 0.31}, "shares_at_the_fermi_level_percent": {"Pt 5d": 50, "B 2p": 18, "the rest": 32}, "states_at_the_fermi_level_per_eV_per_atom_of_its_element": {"Pt 5d": 0.14, "Zn 3d": 0.002, "B 2p": 0.16}}, "structure": {"cell": {"a": 5.532, "c": 16.127}, "sites": [["Pt", "18h", 0.1659, 0.8341, 0.4226], ["Zn", "6c", 0, 0, 0.1089], ["B", "6c", 0, 0, 0.3324]], "relaxed_in": "r²SCAN", "starting_structure": "a calculated one from the Open Quantum Materials Database"}, "ground_state": {"method": "r²SCAN", "program": "our DFT code", "energy_above_hull_meV_per_atom": 0, "magnetic_order": "none"}, "notes_on_the_results": {"notes": ["Within 1.5 eV of the Fermi level the density of states, per eV and atom and averaged over about 0.1 eV, is highest (0.62) at −1.25 eV. Within 1.5 eV of the Fermi level it is lowest (0.14) at −0.15 eV."]}, "run_times": {"this_property": ["Our DFT code, r²SCAN single point with density of states (10 atoms, 8×8×8 k-mesh, 14×14×14 k-mesh for the density of states): 21 s on 16 vCPUs (AMD EPYC)."]}}